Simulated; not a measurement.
{"formula": "Pd7InSi2", "space_group": "I4/mmm", "property": "orbital make-up of the electronic states", "method": {"name": "r²SCAN, with Löwdin's projections of the states", "program": "our DFT code", "known_error": "In our tests on 61 crystals, our DFT code and VASP agreed within 0.05 eV on a centre and 1 point on a share nine times in ten, but another choice of orbitals often changes a share by 10 to 60% of itself, and typically moves a centre by 0.1 eV, or by 0.3 for an early metal's d and 0.7 for a metal's p."}, "notes": ["Our DFT code projects the states on free atoms' orbitals, made orthogonal by Löwdin's method, and our own script averages over energy, so counts and shares are approximate.", "A shell's centre is the mean energy of the middle 80% of its filled states, over all its element's atoms, and its marks are the means around their 10% and 90% points. Its count includes its share of the bonds, so a formally empty shell has one too.", "Energies are from the Fermi level, and states are counted down to −12 eV, or −17 for In 5s, In 5p and Si 3p. A shell may have gaps between its marks, so its centre is a mean and needn't be a level. Weight in a distant band can pull a mark far out, and the centre too.", "Densities of states are of both spins, and are converged to about 5%, except beside narrow peaks and in dips. Those at the Fermi level are averaged over about 0.1 eV, so beside a steep edge they take in its tail.", "The rest of the states lies in shells that aren't named, such as most elements' outer s, or in no orbital, as between the atoms. Most metals' empty p shells aren't projected on, so their neighbours' counts and shares take in part of that weight.", "These states are calculated without spin–orbit coupling, which would split In 5p."], "structure": {"cell": {"a": 3.981, "c": 19.609}, "sites": [["Pd", "2a", 0, 0, 0], ["Pd", "4d", 0, 0.5, 0.25], ["Pd", "8g", 0, 0.5, 0.1055], ["In", "2b", 0, 0, 0.5], ["Si", "4e", 0, 0, 0.1744]], "relaxed_in": "r²SCAN", "starting_structure": "a calculated one from the Alexandria database"}, "values": {"filled_shells": {"Pd 4d": {"electrons_per_atom": 9.3, "centre_eV": -3.43, "lower_mark_eV": -5.5, "upper_mark_eV": -1.7}, "In 5s": {"electrons_per_atom": 1.2, "centre_eV": -6.12, "lower_mark_eV": -7.9, "upper_mark_eV": -1.0}, "In 5p": {"electrons_per_atom": 2.0, "centre_eV": -3.68, "lower_mark_eV": -6.0, "upper_mark_eV": -0.8}, "Si 3p": {"electrons_per_atom": 2.7, "centre_eV": -4.59, "lower_mark_eV": -6.4, "upper_mark_eV": -1.1}}, "states_at_the_fermi_level_per_eV_per_atom": 0.29, "mean_states_per_eV_per_atom_in_ranges_from_the_fermi_level": {"−1.5 to 0 eV": 0.46, "−0.3 to 0 eV": 0.22, "0 to 0.3 eV": 0.3, "0 to 1.5 eV": 0.33}, "shares_at_the_fermi_level_percent": {"Pd 4d": 41, "Si 3p": 24, "In 5p": 12, "In 5s": 3, "the rest": 20}, "states_at_the_fermi_level_per_eV_per_atom_of_its_element": {"Pd 4d": 0.17, "In 5s": 0.076, "In 5p": 0.34, "Si 3p": 0.35}}, "ground_state": {"method": "r²SCAN", "program": "our DFT code", "energy_above_hull_meV_per_atom": 1, "magnetic_order": "none"}, "notes_on_the_results": {"notes": ["Within 1.5 eV of the Fermi level the density of states, per eV and atom and averaged over about 0.1 eV, is highest (0.95) at −1.35 eV. Within 1.5 eV of the Fermi level it is lowest (0.19) at −0.20 eV."]}, "run_times": {"this_property": ["Our DFT code, r²SCAN single point with density of states (10 atoms, 9×9×9 k-mesh, 17×17×17 k-mesh for the density of states): 27 s on 16 vCPUs (AMD EPYC)."]}}